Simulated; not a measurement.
{"formula": "CrTi2S6", "space_group": "C2/m", "property": "electric field gradients and quadrupole couplings", "method": {"name": "r²SCAN+rVV10", "program": "dft", "known_error": "In our tests on 74 crystals, none a known magnet or with a U, 83 quadrupole couplings lay typically 10% from the measured ones, but small ones can be far off, and in four salts with nearly degenerate d orbitals Fe's Mössbauer splittings were mostly 1.6 to 3 times too large."}, "notes": ["The gradients are for atoms at rest. Vzz is the tensor's principal value of largest size. A coupling is the size of eQVzz/h, for the isotope's tabulated quadrupole moment Q (Stone, IAEA, INDC(NDS)-0833, 2021). A site's number counts its element's sites in the structure's order.", "The gradients are those of the magnetic state, whose order, uneven filling of the orbitals or slight distortion can give a site a gradient or an asymmetry that the structure's symmetry forbids. Where it makes a site's atoms differ, the largest is given. An NQR line leaves out the hyperfine field of that order, which would split it.", "The remaining notes are on the crystal's structure and ground state.", "Without a U, r²SCAN+rVV10 can turn an insulating sulfide or selenide with moments into a metal, as r²SCAN did GaV₄S₈ in our tests, though most such metals had no gap in HSE06 either.", "r²SCAN+rVV10 can give a metal moments that are too large, or that the real one lacks, and can choose the wrong order."], "caution": "Some of these results are doubtful; see the notes after them.", "values": {"sites": {"Cr": {"Vzz_1e21_V_per_m2": -3.15, "asymmetry": 0.89, "isotope": "53Cr", "quadrupole_coupling_size_MHz": 11.4, "highest_NQR_line_MHz": 6.43}, "Ti": {"Vzz_1e21_V_per_m2": -2.24, "asymmetry": 0.13, "Vzz_axis": "at 50° to its shortest bond (to S)", "isotope": "49Ti", "quadrupole_coupling_size_MHz": 13.3, "highest_NQR_line_MHz": 2.86}, "S1": {"Vzz_1e21_V_per_m2": 3.43, "asymmetry": 0.98, "isotope": "33S", "quadrupole_coupling_size_MHz": 5.76, "highest_NQR_line_MHz": 3.31}, "S2": {"Vzz_1e21_V_per_m2": -2.44, "asymmetry": 0.48, "isotope": "33S", "quadrupole_coupling_size_MHz": 4.09, "highest_NQR_line_MHz": 2.12}, "S3": {"Vzz_1e21_V_per_m2": -4.78, "asymmetry": 0.2, "isotope": "33S", "quadrupole_coupling_size_MHz": 8.02, "highest_NQR_line_MHz": 4.04}}}, "structure": {"cell": {"a": 15.277, "b": 3.379, "c": 7.028, "beta": 108}, "sites": [["Cr", "2a", 0, 0, 0], ["Ti", "4i", 0.338, 0, 0.6728], ["S", "4i", 0.1628, 0, 0.0844], ["S", "4i", 0.169, 0, 0.5775], ["S", "4i", 0.5, 0, 0.7615]], "relaxed_in": "r²SCAN+rVV10", "starting_structure": "a calculated one from the Alexandria database"}, "ground_state": {"method": "r²SCAN+rVV10", "program": "dft", "energy_above_hull_meV_per_atom": 63, "magnetic_order": "ferromagnetic", "kind_of_order_is_decided_in_this_method": false}, "notes_on_the_results": {"notes": ["At Cr, S1, S2 and S3, a coarser mesh of k-points may change the gradient by up to a quarter, or by 0.04 × 10²¹ V/m² where it is small.", "Where the asymmetry is near 1, Vzz's sign and axis say little.", "The remaining notes are on the crystal's structure and ground state.", "The magnetic order is undecided, since the lowest states are too close to rank with confidence."]}, "run_times": {"this_property": ["r²SCAN+rVV10 single point with electric field gradients, 2 runs (9 atoms, spin-polarised): 49 s (1,323 k-points) and 99 s (2,304 k-points) on 16 vCPUs (AMD EPYC)."]}}